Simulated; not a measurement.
{"formula": "Cu2MgSe2", "space_group": "R-3m", "property": "Seebeck coefficient against doping and temperature", "of": {"carriers": "holes"}, "method": {"name": "Boltzmann equation at a constant relaxation time, on r²SCAN's bands with spin–orbit coupling", "program": "Our DFT code and BoltzTraP2 26.3.1", "known_error": "In our tests on 18 doped crystals with gaps under 1 eV in r²SCAN, it missed 76 measured coefficients by 24 μV/K in the median, and nine in ten by under 100."}, "notes": ["BoltzTraP2 interpolated the bands from 218 k-points that symmetry leaves distinct, and misses further points near the edges by about 1 meV.", "Each mass is that of one parabolic band with as many holes and the same conductivity or Seebeck coefficient. Those are of the holes alone, and count the undoped crystal's own among them.", "The values without an axis are for grains of all orientations side by side.", "While one sign of carrier conducts, the coefficient depends on how the relaxation time changes with energy, and not on its length. The second set of values has scattering in proportion to the density of states, which in doped crystals missed measurements by more, nearly always falling short, and sometimes had the wrong sign.", "Doping only moves the Fermi level in the static crystal's bands, which is crude at 10²¹ per cm³. Phonon drag and polarons are left out, and whether the crystal can be so doped or so heated isn't calculated.", "The remaining notes are on the crystal's structure and ground state.", "r²SCAN puts Cu's and Ag's filled d levels too high, so such a compound's gap is typically 0.6 to 1.1 eV too narrow, and can close."], "caution": "Some of these results are doubtful; see the notes after them.", "values": {"net_doping_per_cm3": [1e+18, 1e+19, 1e+20, 1e+21], "seebeck_coefficient_microvolt_per_K": {"300 K": [556, 370, 228, 103], "600 K": [718, 534, 343, 170], "900 K": [-61, 552, 398, 209]}, "seebeck_coefficient_with_scattering_by_density_of_states_microvolt_per_K": {"300 K": [365, 176, 44, 47], "600 K": [83, 342, 173, 86], "900 K": [-385, -329, 227, 122]}, "seebeck_coefficient_by_axis_microvolt_per_K": {"a": {"300 K": [517, 333, 208, 109], "600 K": [709, 529, 341, 174], "900 K": [-109, 545, 399, 212]}, "c": {"300 K": [646, 450, 257, 96], "600 K": [731, 543, 346, 164], "900 K": [31, 563, 396, 205]}}, "conductivity_over_relaxation_time_1e18_per_ohm_m_s": {"300 K": [0.032, 0.31, 2.6, 24], "600 K": [0.025, 0.25, 2.5, 24], "900 K": [0.092, 0.24, 2.3, 22]}, "conductivity_over_relaxation_time_by_axis_1e18_per_ohm_m_s": {"a": {"300 K": [0.034, 0.31, 2.3, 21], "600 K": [0.022, 0.22, 2.1, 20], "900 K": [0.091, 0.21, 2.0, 19]}, "c": {"300 K": [0.029, 0.29, 3.2, 32], "600 K": [0.031, 0.31, 3.1, 30], "900 K": [0.093, 0.3, 2.9, 28]}}, "undoped_seebeck_coefficient_microvolt_per_K": {"600 K": -436, "900 K": -274}, "undoped_seebeck_coefficient_with_scattering_by_density_of_states_microvolt_per_K": {"600 K": -527, "900 K": -327}, "undoped_seebeck_coefficient_by_axis_microvolt_per_K": {"a": {"600 K": -459, "900 K": -292}, "c": {"600 K": -382, "900 K": -236}}, "undoped_conductivity_over_relaxation_time_1e18_per_ohm_m_s": {"600 K": 0.0079, "900 K": 0.14}, "undoped_conductivity_over_relaxation_time_by_axis_1e18_per_ohm_m_s": {"a": {"600 K": 0.0083, "900 K": 0.15}, "c": {"600 K": 0.0073, "900 K": 0.13}}, "undoped_carriers_of_each_sign_per_cm3": {"600 K": 3e+16, "900 K": 6.1e+17}, "fermi_level_below_the_valence_band_top_eV": {"300 K": [-0.08, -0.02, 0.05, 0.16], "600 K": [-0.26, -0.14, -0.02, 0.13], "900 K": [-0.45, -0.29, -0.11, 0.09]}, "conductivity_mass_in_electron_masses": {"300 K": [0.88, 0.92, 1.1, 1.2], "600 K": [1.1, 1.1, 1.1, 1.2], "900 K": [1.2, 1.2, 1.2, 1.3]}, "seebeck_mass_in_electron_masses": {"300 K": [1.6, 1.8, 2.6, 3.7], "600 K": [3.2, 3.2, 3.3, 3.7], "900 K": [3.4, 3.4, 3.4, 3.5]}, "highest_power_factor_over_relaxation_time_1e10_W_per_m_K2_s": {"300 K": 26, "600 K": 69, "900 K": 96}, "doping_at_that_power_factor_per_cm3": {"300 K": 1e+21, "600 K": 1e+21, "900 K": 1e+21}, "seebeck_coefficient_at_that_power_factor_microvolt_per_K": {"300 K": 103, "600 K": 170, "900 K": 209}, "gap_of_these_bands_eV": 0.67}, "structure": {"cell": {"a": 3.939, "c": 20.081}, "sites": [["Cu", "6c", 0, 0, 0.135], ["Mg", "3a", 0, 0, 0], ["Se", "6c", 0, 0, 0.2557]], "relaxed_in": "r²SCAN", "starting_structure": "a calculated one from the Alexandria database"}, "ground_state": {"method": "r²SCAN", "program": "our DFT code", "energy_above_hull_meV_per_atom": 71, "magnetic_order": "none"}, "repeats": [{"of": "Boltzmann transport at a constant relaxation time", "report": ["It rests on VASP's bands in r²SCAN, with spin–orbit coupling. Only the bands were repeated. Any amount by which they were moved apart is set by the first code's gaps, and is unchecked. The interpolation, the sums and what is assumed of the scattering are the same for both codes.", "The bands then have a gap of 0.65 eV.", "At the same dopings, the Seebeck coefficients in μV/K are 553, 368, 228 and 103 at 300 K; 710, 534, 343 and 170 at 600 K; −92, 540, 397 and 209 at 900 K.", "Undoped, the coefficient is −422 at 600 K; −265 at 900 K.", "The doped conductivities over the relaxation time, in 10¹⁸/(Ω m s), are 0.032, 0.31, 2.6 and 24 at 300 K; 0.025, 0.25, 2.5 and 24 at 600 K; 0.11, 0.24, 2.3 and 22 at 900 K."], "run_times": {"this_calculation": ["BoltzTraP2, band interpolation and Boltzmann transport (5 atoms, 6 bands, 205 irreducible k-points): 11 s on 4 vCPUs (AMD EPYC).", "BoltzTraP2, band interpolation and search for valleys (5 atoms, 6 bands, 205 irreducible k-points): 10 s on 4 vCPUs (AMD EPYC)."]}}], "notes_on_the_results": {"notes": ["The undoped crystal's own electrons and holes change the coefficient by 10 μV/K or more up to 10¹⁸ per cm³ at 600 K and up to 10¹⁹ at 900 K, and the second set's often at heavier doping and lower temperature too. Those values, of which some even have their sign reversed, hang on the gap, and on giving electrons and holes the same relaxation time. r²SCAN usually makes a gap too narrow. HSE06 gives these bands a gap of 1.27 eV.", "The bands have a gap of 0.67 eV, against a gap of 0.76 eV without spin–orbit coupling.", "Within 0.3 eV of their top, the valence bands have maxima at Γ (one valley), at Γ (one valley, 0.15 eV lower) and at a point near k = (0, 0.08, 0.03) (one valley, 0.17 eV lower). Here k is in the reciprocal axes of the conventional cell. Valleys with a barrier of under 15 meV between them count as one.", "The undoped values hang on the gap, and the coefficient above all on the assumption that electrons and holes have the same relaxation time. At 600 K they hold only for a perfect crystal, since a real one's defects can outnumber so few carriers. At 300 K the gap is too wide for the sums to give them.", "The highest power factor is sought among the dopings of 10¹⁷ to 10²¹ per cm³ that give the coefficient the carriers' own sign, and leave the Fermi level within 0.5 eV of the gap. At 300, 600 and 900 K it is still rising at one of those limits."]}, "run_times": {"this_property": ["Our DFT code, r²SCAN+SOC single point with band energies, 3 runs (5 atoms, 242 k-points): from 12 s (bands at 54 k-points) to 17 s (bands at 118 k-points) on 16 vCPUs (Intel Xeon), summing to 45 s.", "Our DFT code, r²SCAN+SOC single point with band energies (5 atoms, 242 k-points, bands at 16 k-points): 16 s on 4 vCPUs (Intel Xeon).", "BoltzTraP2, band interpolation and Boltzmann transport (5 atoms, 6 bands, 218 irreducible k-points): 11 s on 4 vCPUs (AMD EPYC).", "BoltzTraP2, band interpolation and search for valleys (5 atoms, 6 bands, 218 irreducible k-points): 10 s on 4 vCPUs (AMD EPYC).", "Together these used 14 vCPU-minutes."]}}